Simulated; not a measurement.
{"formula": "ZrAu3Zn2", "space_group": "P-3m1", "property": "Bader charges", "method": {"name": "r²SCAN, with Bader's analysis of the density", "program": "our DFT code", "known_error": "In our tests on over 100 crystals, our DFT code's and VASP's mean charges of an element differed by 0.01 e in the median, and by about 0.3 e at most, in perchlorates, where our DFT code's match a calculation with all the electrons."}, "notes": ["Sites are numbered by element in the order of the structure's list, and are given only where an element's atoms differ by 0.05 e or more.", "A Bader charge is not an oxidation state: in a salt it's usually smaller, and in an alloy it also counts how the atoms share the space.", "Our own script averages the atoms' charges, and gives any maximum of the density on a bond between two like atoms of a non-metal or metalloid to those atoms.", "Electrons between the atoms, as in an electride, count as an atom's unless the density has a maximum there.", "The values leave out spin–orbit coupling."], "structure": {"cell": {"a": 4.539, "c": 11.547}, "sites": [["Zr", "2d", "1/3", "2/3", 0.1739], ["Au", "2c", 0, 0, 0.2737], ["Au", "2d", "1/3", "2/3", 0.4279], ["Au", "2d", "1/3", "2/3", 0.928], ["Zn", "1a", 0, 0, 0], ["Zn", "1b", 0, 0, 0.5], ["Zn", "2d", "1/3", "2/3", 0.6731]], "relaxed_in": "r²SCAN", "starting_structure": "a calculated one from the Alexandria database"}, "values": {"mean_charges_e": {"Zr": 1.8, "Au": -0.93, "Zn": 0.49}, "charges_of_unlike_sites_e": {"Au1": -1.03, "Au2": -0.66, "Au3": -1.09, "Zn1": 0.43, "Zn2": 0.64, "Zn3": 0.44}, "mean_basin_volumes_Å3": {"Zr": 13.3, "Au": 21.7, "Zn": 12.4}}, "ground_state": {"method": "r²SCAN", "program": "our DFT code", "energy_above_hull_meV_per_atom": 29, "magnetic_order": "none"}, "run_times": {"this_property": ["Our DFT code, r²SCAN single point with Bader charges (12 atoms, 605 k-points): 12 s on 16 vCPUs (AMD EPYC)."]}}